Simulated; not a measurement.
{"material": "amorphous SiO₂/largely crystalline HfO₂ with an oxide layer of 50% Lu and 50% Sc", "family": "dipole layers between amorphous silica and largely crystalline hafnia", "design": {"dopant": "Sc", "codopant": "Lu", "share": 50}, "added_cations_1e14_per_cm2": {"Lu": 3.63, "Sc": 3.63}, "method": "Learned potentials made this structure. NEP89 quenched the two films, and PET-MAD relaxed them, and then, with every mass set to 25 u, melted the middle of the stack at 5000 K, held it at 3200 K for 4.5 ps, cooled it to 1400 K in 9 ps and then to 100 K, and relaxed it. r²SCAN at 500 eV (PAW, Γ point, dipole correction) then relaxed it for up to 12 steps, towards 0.12 eV/Å. Atoms tagged 0 stayed where the potentials put them, and those tagged 2 moved as one body. The undoped stacks' and crystalline oxides' values were calculated beforehand in the DFT code, with the same PAW files. A threshold shift is the vacuum step of a blank, which is the same stack with a layer of HfO₂, less this stack's.", "check_against_measurements": "This method missed its check: for six elements, differences between mean shifts were 0.32 V off, where 0.25 was allowed and predicting no change gives 0.44. That supports a large change's direction, and not its size. The other quantities are unchecked. No measured shift was compared for Lu. Measured with Sc alone, in other stacks: −0.05 V for a whole film of its oxide, with fixed charge taken out (Adachi et al., ECS Transactions 11(4), 157, 2007).", "limits": "There is no silicon channel, gate metal or fixed charge, and the layer was put at the interface by hand. The potentials have no explicit long-range electrostatics. PET-MAD's energies favour large dipoles more than r²SCAN's do, so it probably exaggerates differences between layers. The slab's free faces can set its gap. The melt's height is fixed by an assumed volume for each oxide, which the added thickness mostly repeats.", "note": "This is one small glass. Its step scatters from glass to glass by 0.6 to 1.2 V, depending on the layer, so only the mean of many is a prediction. A state's shares are as the DFT code divides it among the atoms, and another division would give other shares.", "zero_of_the_shifts": "The blank only adds HfO₂ to HfO₂, which should shift nothing, yet its vacuum step lies 0.26 ± 0.05 V from that of the stack with no layer, for an unknown cause. So the zero of these shifts is unsure by about that much, and those from the blank were mostly more negative than the measured ones. This layer's mean shift is negative from the blank and positive from the stack with no layer, so the calculation doesn't show which way it moves a threshold.", "threshold_shift_of_all_cells_V": {"mean": -0.151, "standard_error": 0.079, "cells": 128, "mean_from_the_stack_with_no_layer": 0.113}, "r2SCAN": {"vacuum_step_hafnia_less_silica_eV": -1.719, "slab_gap_eV": 4.313, "highest_filled_state_shares": {"O": 0.95, "Si": 0.04, "Hf": 0.0, "Sc": 0.0, "Lu": 0.0}, "lowest_empty_state_shares": {"O": 0.4, "Si": 0.0, "Hf": 0.48, "Sc": 0.1, "Lu": 0.01}, "threshold_shift_V": -0.186, "largest_force_left_eV_per_angstrom": 0.291, "dopants": {"Lu": {"effective_coordination_number": 5.13, "oxygen_bond_angstrom": 2.203, "share_of_its_oxygens_on_Si": 0.22, "share_of_its_oxygens_on_Hf": 0.67}, "Sc": {"effective_coordination_number": 4.89, "oxygen_bond_angstrom": 2.068, "share_of_its_oxygens_on_Si": 0.25, "share_of_its_oxygens_on_Hf": 0.75}}, "Si_O_Si_bridges": 41, "oxygens_on_one_Si": 14, "O_O_bonds": 0}, "structure_from_the_learned_potentials": {"cell_angstrom": [10.5, 10.5, 29.0], "elements": "O O O O O Si O Si O O O O Si O Si O Si O Si O O O O Si O Si Si Si O Si O O O Si O Si Si O Si Si O O Si O O Si O Si O O O O O O O Si Si O O O O Si O O O O O O Si O O Si O Hf O O O O Hf Hf O O Hf O O Hf O O Hf O Hf O O O O O Hf O Hf O O O O O O O Hf O O O Hf Hf Hf O O Hf O Hf Hf O O O Hf Hf Hf O O O O O O Hf Hf Hf O O Hf O O O O O O Hf Sc Lu O O Lu O O O Lu O O O O O O Sc Sc O Lu Sc", "tags": "00010111010101100110000000010110111000000010110111001100010111111011110112222121121122112121222212112222122121122112121222111122211211121111121211111111111111111111", "positions_angstrom": [[1.98, 3.914, 8.0], [7.871, 2.614, 8.117], [5.545, 5.747, 6.622], [4.499, 7.569, 9.692], [4.013, 0.08, 6.041], [1.031, 1.604, 11.953], [4.874, 2.856, 11.0], [0.082, 4.629, 11.702], [9.98, 6.447, 5.24], [7.129, 2.392, 18.043], [4.756, 4.007, 8.389], [6.333, 9.43, 10.415], [0.583, 4.335, 8.729], [6.335, 7.227, 11.537], [2.863, 8.695, 12.121], [0.914, 9.46, 8.979], [7.845, 2.907, 6.502], [5.025, 10.19, 15.507], [2.09, 10.445, 9.61], [8.814, 4.104, 5.981], [8.344, 1.584, 5.667], [6.611, 7.559, 8.299], [1.002, 4.284, 5.586], [5.262, 9.753, 6.658], [1.362, 9.98, 6.465], [8.335, 0.04, 6.189], [10.143, 5.045, 6.08], [8.778, 0.467, 11.69], [5.351, 8.254, 6.034], [7.904, 4.676, 13.031], [3.762, 9.464, 13.228], [2.798, 0.661, 8.293], [3.622, 7.213, 12.016], [6.961, 8.719, 11.742], [4.993, 1.646, 13.306], [9.176, 7.733, 5.878], [5.084, 4.227, 6.82], [10.095, 8.07, 7.175], [2.203, 3.553, 6.412], [0.196, 9.522, 7.53], [6.27, 3.27, 6.252], [4.989, 9.603, 8.244], [5.042, 3.148, 12.626], [9.394, 0.018, 7.444], [0.363, 5.833, 12.688], [5.533, 3.898, 9.902], [2.123, 1.965, 6.106], [4.826, 6.76, 11.044], [7.682, 0.946, 12.707], [5.022, 5.245, 10.652], [6.756, 10.362, 6.529], [8.835, 9.25, 5.26], [3.948, 3.971, 13.527], [1.354, 8.557, 12.646], [10.26, 2.956, 8.902], [2.582, 0.539, 6.694], [6.294, 7.138, 6.751], [10.263, 0.622, 12.275], [7.734, 7.048, 6.07], [6.443, 4.005, 12.773], [8.673, 1.371, 10.336], [0.344, 3.549, 16.755], [7.972, 6.314, 13.312], [2.009, 7.338, 16.306], [1.537, 1.197, 10.472], [10.331, 5.324, 7.682], [7.187, 3.698, 10.018], [0.588, 5.05, 10.186], [8.572, 2.762, 9.51], [0.705, 3.174, 11.989], [3.7, 4.014, 6.003], [5.664, 8.546, 9.2], [3.572, 4.912, 17.393], [1.957, 7.351, 22.233], [5.455, 0.668, 23.76], [0.207, 0.981, 21.934], [5.454, 3.475, 23.698], [10.436, 7.642, 17.996], [8.958, 2.101, 22.228], [3.54, 3.892, 15.489], [1.946, 10.042, 19.919], [1.955, 0.668, 23.755], [3.821, 3.654, 19.565], [2.058, 1.344, 13.138], [5.458, 8.728, 23.706], [5.458, 7.352, 22.237], [3.748, 2.142, 18.304], [0.292, 10.332, 17.901], [3.708, 10.017, 23.332], [1.9, 2.235, 20.139], [0.208, 10.019, 23.33], [3.76, 2.019, 15.771], [3.706, 0.982, 21.94], [8.957, 5.916, 23.758], [5.452, 5.914, 23.76], [7.211, 8.76, 21.755], [2.107, 0.923, 18.494], [0.206, 6.234, 21.938], [7.167, 3.636, 19.603], [5.458, 8.065, 20.158], [1.955, 5.915, 23.753], [3.706, 6.235, 21.938], [1.953, 3.475, 23.693], [7.206, 6.236, 21.945], [5.672, 7.176, 15.819], [3.7, 3.505, 21.743], [0.204, 4.764, 23.322], [9.312, 8.203, 14.898], [0.206, 8.755, 21.752], [9.014, 4.82, 19.826], [0.339, 3.696, 19.669], [3.703, 4.765, 23.324], [5.455, 2.1, 22.231], [7.576, 4.936, 17.571], [2.031, 4.78, 19.613], [7.208, 10.018, 23.336], [5.502, 4.873, 19.291], [1.955, 2.1, 22.224], [7.271, 8.78, 19.578], [1.96, 8.726, 23.702], [8.955, 3.476, 23.696], [0.202, 3.506, 21.739], [3.311, 0.559, 14.372], [5.568, 5.868, 17.414], [0.178, 8.963, 19.591], [9.015, 2.297, 19.953], [7.205, 3.509, 21.745], [7.207, 0.986, 21.946], [8.958, 8.727, 23.71], [4.006, 7.318, 18.09], [1.937, 7.512, 19.902], [7.205, 4.766, 23.329], [7.51, 3.384, 16.082], [3.601, 8.67, 19.609], [9.432, 2.811, 16.53], [8.961, 0.669, 23.757], [8.967, 6.249, 18.441], [5.511, 2.489, 20.193], [8.972, 10.027, 19.782], [8.984, 7.525, 20.1], [1.482, 3.839, 15.682], [3.715, 8.758, 21.75], [5.599, 4.305, 16.027], [8.958, 7.354, 22.238], [6.395, 0.478, 14.076], [5.385, 1.002, 17.25], [3.723, 10.0, 18.044], [0.883, 2.56, 17.971], [0.501, 8.801, 16.169], [8.944, 4.349, 11.792], [2.904, 9.515, 10.674], [0.107, 4.931, 17.702], [3.849, 8.505, 16.201], [6.891, 10.286, 18.322], [8.579, 9.21, 11.594], [2.189, 9.999, 15.656], [6.705, 8.984, 13.339], [8.357, 4.08, 14.457], [7.249, 7.33, 18.154], [2.096, 6.259, 18.017], [8.679, 0.978, 18.438], [6.88, 1.561, 15.658], [10.033, 7.692, 12.89], [7.321, 7.581, 14.674]]}, "structure_after_r2SCAN": {"cell_angstrom": [10.5, 10.5, 29.0], "elements": "O O O O O Si O Si O O O O Si O Si O Si O Si O O O O Si O Si Si Si O Si O O O Si O Si Si O Si Si O O Si O O Si O Si O O O O O O O Si Si O O O O Si O O O O O O Si O O Si O Hf O O O O Hf Hf O O Hf O O Hf O O Hf O Hf O O O O O Hf O Hf O O O O O O O Hf O O O Hf Hf Hf O O Hf O Hf Hf O O O Hf Hf Hf O O O O O O Hf Hf Hf O O Hf O O O O O O Hf Sc Lu O O Lu O O O Lu O O O O O O Sc Sc O Lu Sc", "tags": "00010111010101100110000000010110111000000010110111001100010111111011110112222121121122112121222212112222122121122112121222111122211211121111121211111111111111111111", "positions_angstrom": [[1.98, 3.914, 8.0], [7.871, 2.614, 8.117], [5.545, 5.747, 6.622], [4.512, 7.563, 9.692], [4.013, 0.08, 6.041], [1.189, 1.546, 11.956], [5.061, 2.777, 10.895], [0.291, 4.55, 11.676], [9.98, 6.447, 5.24], [7.689, 2.188, 17.818], [4.756, 4.007, 8.389], [6.378, 9.424, 10.395], [0.583, 4.335, 8.729], [6.393, 7.208, 11.468], [2.966, 8.646, 12.186], [0.914, 9.46, 8.979], [7.845, 2.907, 6.502], [5.357, 10.161, 15.348], [2.13, 10.412, 9.614], [8.814, 4.104, 5.981], [8.344, 1.584, 5.667], [6.611, 7.559, 8.299], [1.002, 4.284, 5.586], [5.262, 9.753, 6.658], [1.362, 9.98, 6.465], [8.335, 0.04, 6.189], [10.143, 5.045, 6.08], [8.928, 0.404, 11.517], [5.351, 8.254, 6.034], [8.135, 4.624, 12.875], [3.927, 9.363, 13.284], [2.798, 0.661, 8.293], [3.686, 7.159, 12.022], [7.095, 8.667, 11.646], [5.181, 1.547, 13.169], [9.176, 7.733, 5.878], [5.084, 4.227, 6.82], [10.095, 8.07, 7.175], [2.203, 3.553, 6.412], [0.196, 9.522, 7.53], [6.27, 3.27, 6.252], [4.989, 9.603, 8.244], [5.298, 3.051, 12.497], [9.394, 0.018, 7.444], [0.535, 5.771, 12.649], [5.62, 3.906, 9.844], [2.123, 1.965, 6.106], [4.876, 6.729, 11.018], [7.843, 0.895, 12.53], [5.076, 5.209, 10.65], [6.756, 10.362, 6.529], [8.835, 9.25, 5.26], [4.259, 3.948, 13.365], [1.509, 8.529, 12.865], [10.26, 2.956, 8.902], [2.582, 0.539, 6.694], [6.294, 7.138, 6.751], [10.397, 0.56, 12.144], [7.734, 7.048, 6.07], [6.728, 3.844, 12.679], [8.754, 1.332, 10.206], [0.828, 3.44, 16.481], [8.17, 6.28, 13.041], [2.497, 7.319, 16.107], [1.701, 1.211, 10.466], [10.331, 5.324, 7.682], [7.285, 3.796, 9.971], [0.748, 5.022, 10.174], [8.619, 2.782, 9.486], [0.937, 3.128, 12.047], [3.7, 4.014, 6.003], [5.672, 8.547, 9.195], [4.031, 4.761, 17.266], [2.488, 7.186, 21.975], [5.986, 0.503, 23.503], [0.738, 0.816, 21.676], [5.985, 3.31, 23.441], [10.942, 7.471, 17.749], [9.489, 1.936, 21.97], [3.992, 3.877, 15.336], [2.43, 9.879, 19.462], [2.486, 0.503, 23.498], [4.274, 3.457, 19.327], [2.179, 1.184, 13.154], [5.989, 8.563, 23.449], [5.989, 7.187, 21.979], [4.239, 1.936, 18.084], [0.553, 10.168, 17.662], [4.239, 9.852, 23.074], [2.408, 2.084, 19.863], [0.74, 9.854, 23.072], [4.15, 2.019, 15.626], [4.237, 0.817, 21.683], [9.488, 5.751, 23.5], [5.983, 5.749, 23.502], [7.742, 8.595, 21.498], [2.624, 0.7, 17.974], [0.738, 6.069, 21.681], [7.688, 3.46, 19.36], [5.982, 7.876, 19.904], [2.486, 5.75, 23.496], [4.237, 6.07, 21.68], [2.484, 3.31, 23.435], [7.737, 6.071, 21.687], [6.049, 7.058, 15.678], [4.231, 3.34, 21.485], [0.735, 4.599, 23.065], [9.592, 8.063, 14.758], [0.737, 8.59, 21.494], [9.529, 4.651, 19.623], [0.867, 3.48, 19.414], [4.234, 4.6, 23.067], [5.986, 1.936, 21.974], [8.044, 4.725, 17.447], [2.51, 4.64, 19.393], [7.739, 9.853, 23.079], [5.983, 4.691, 19.114], [2.486, 1.935, 21.967], [7.787, 8.584, 19.334], [2.491, 8.561, 23.444], [9.486, 3.312, 23.439], [0.733, 3.341, 21.482], [3.586, 0.569, 14.327], [6.039, 5.719, 17.293], [0.653, 8.814, 19.341], [9.556, 2.123, 19.719], [7.736, 3.344, 21.488], [7.738, 0.821, 21.689], [9.489, 8.562, 23.452], [4.467, 7.144, 17.907], [2.43, 7.369, 19.684], [7.736, 4.601, 23.072], [7.975, 3.268, 15.901], [4.116, 8.516, 19.38], [9.928, 2.738, 16.168], [9.492, 0.504, 23.5], [9.478, 6.047, 18.226], [6.036, 2.285, 19.923], [9.453, 9.845, 19.654], [9.497, 7.347, 19.843], [1.951, 3.852, 15.436], [4.246, 8.594, 21.493], [6.065, 4.228, 15.869], [9.489, 7.189, 21.98], [6.647, 0.413, 13.935], [5.938, 0.862, 17.132], [4.408, 9.826, 17.863], [1.404, 2.394, 17.633], [0.897, 8.675, 15.933], [9.163, 4.223, 11.651], [2.876, 9.452, 10.729], [0.586, 4.765, 17.493], [4.344, 8.406, 16.048], [7.467, 10.062, 18.037], [8.711, 9.157, 11.406], [2.561, 10.199, 15.913], [6.964, 8.908, 13.259], [8.682, 4.176, 14.315], [7.752, 7.134, 17.904], [2.558, 6.139, 17.842], [9.219, 0.738, 18.251], [7.277, 1.488, 15.437], [10.182, 7.62, 12.724], [7.633, 7.469, 14.54]]}, "run_times": ["melt and quench of 2 cells with the learned potential PET-MAD, 64 runs (164 atoms): 2,068 to 5,318 s each on 4 vCPUs (AMD EPYC, Intel Xeon).", "r²SCAN relaxation, 128 runs (164 atoms): 130 to 958 s each on 16 vCPUs (AMD EPYC, Intel Xeon).", "HSE06 single point, 4 runs (164 atoms): 495 to 709 s each on 16 vCPUs (AMD EPYC)."]}